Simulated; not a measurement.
{"formula": "La2SnCl2", "space_group": "P-3m1", "property": "Bader charges", "method": {"name": "r²SCAN+rVV10, with Bader's analysis of the density", "program": "our DFT code", "known_error": "In our tests on over 100 crystals, our DFT code's and VASP's mean charges of an element differed by 0.01 e in the median, and by about 0.3 e at most, in perchlorates, where our DFT code's match a calculation with all the electrons."}, "notes": ["A Bader charge is not an oxidation state: in a salt it's usually smaller, and in an alloy it also counts how the atoms share the space.", "Our own script averages the atoms' charges, and gives any maximum of the density on a bond between two like atoms of a non-metal or metalloid to those atoms.", "The values leave out spin–orbit coupling."], "caution": "The crystal's structure or ground state is in some doubt; see the notes after the results.", "structure": {"cell": {"a": 4.678, "c": 8.047}, "sites": [["La", "2d", "1/3", "2/3", 0.2236], ["Sn", "1a", 0, 0, 0], ["Cl", "2d", "1/3", "2/3", 0.6177]], "relaxed_in": "r²SCAN+rVV10", "starting_structure": "a calculated one from the Alexandria database"}, "values": {"mean_charges_e": {"La": 1.71, "Sn": -1.79, "Cl": -0.81}, "mean_basin_volumes_Å3": {"La": 24.0, "Sn": 45.8, "Cl": 29.1}}, "ground_state": {"method": "r²SCAN+rVV10", "program": "our DFT code", "energy_above_hull_meV_per_atom": 24, "magnetic_order": "none"}, "notes_on_the_results": {"notes": ["The remaining notes are on the crystal's structure and ground state.", "At its size, the gap in r²SCAN+rVV10 is typically 20 to 40% too narrow, by our tests, and can be under half the real one."]}, "run_times": {"this_property": ["Our DFT code, r²SCAN+rVV10 single point with Bader charges (5 atoms, 288 k-points): 18 s on 4 vCPUs (Intel Xeon)."]}}